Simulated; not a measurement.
{"formula": "Rb6Au2S", "space_group": "Pnnm", "property": "Bader charges", "method": {"name": "r²SCAN, with Bader's analysis of the density", "program": "our DFT code", "known_error": "In our tests on over 100 crystals, our DFT code's and VASP's mean charges of an element differed by 0.01 e in the median, and by about 0.3 e at most, in perchlorates, where our DFT code's match a calculation with all the electrons."}, "notes": ["Sites are numbered by element in the order of the structure's list, and are given only where an element's atoms differ by 0.05 e or more.", "A Bader charge is not an oxidation state: in a salt it's usually smaller, and in an alloy it also counts how the atoms share the space.", "Our own script averages the atoms' charges, and gives any maximum of the density on a bond between two like atoms of a non-metal or metalloid to those atoms.", "Electrons between the atoms, as in an electride, count as an atom's unless the density has a maximum there.", "The values leave out spin–orbit coupling."], "values": {"mean_charges_e": {"Rb": 0.6, "Au": -1.04, "S": -1.55}, "charges_of_unlike_sites_e": {"Rb1": 0.41, "Rb2": 0.7}, "mean_basin_volumes_Å3": {"Rb": 51.0, "Au": 66.3, "S": 51.9}}, "structure": {"cell": {"a": 8.333, "b": 8.509, "c": 14.226}, "sites": [["Rb", "4g", 0.2079, 0.1812, 0], ["Rb", "8h", 0.2256, 0.6589, 0.1563], ["Au", "4e", 0, 0, 0.1845], ["S", "2c", 0, 0.5, 0]], "relaxed_in": "r²SCAN", "starting_structure": "a calculated one from the Alexandria database"}, "ground_state": {"method": "r²SCAN", "program": "our DFT code", "energy_above_hull_meV_per_atom": 75, "magnetic_order": "none"}, "notes_on_the_results": {"notes": ["The basins leave out 3% of the cell, where the density is under 0.001 electrons per bohr³.", "The remaining notes are on the crystal's structure and ground state.", "The crystal's relaxation began in space group P2_1/c with 18 atoms in the primitive cell, and ended within 0.03 Å of the higher symmetry of space group Pnnm."]}, "run_times": {"this_property": ["Our DFT code, r²SCAN single point with Bader charges (18 atoms, 90 k-points): 45 s on 16 vCPUs (Intel Xeon)."]}}